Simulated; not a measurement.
{"material": "amorphous Ge₁O₁.₇₁N₀.₁₉ on GaN", "family": "amorphous insulators on GaN and silicon carbide", "design": {"channel": "GaN", "host": "Ge", "guest": null, "share": 0.5, "nitrogen": 0.1}, "what": "band alignment of amorphous Ge₁O₁.₇₁N₀.₁₉ on GaN(0001)", "method": "The line-up is the mean of 10 stacks in r²SCAN, and the insulator's edges are the median of 6 vibrating cells in dielectric-dependent PBE0. All were quenched with the learned potential PET-MAD. The channel's edges are HSE06's, with spin–orbit coupling. The code is our DFT code, but for the channel's lattice and spin–orbit shift and the permittivity, which are VASP's. The interfaces are abrupt, with no interlayer. A stack has a gap if r²SCAN gives it over 0.3 eV at its one k-point. The others are averaged in, and the barriers are unsound if they are the majority. The optical permittivity is from r²SCAN in VASP.", "check_against_measurements": {"summary": "Barriers for holes were compared with 18 photoemission values from three groups, mostly of simple oxides on GaN. A change of insulator within one group's values was 0.63 eV off, against 1.03 eV for predicting no change, but among the metal oxides alone it was hardly better than predicting no change. Barriers for electrons failed the same check (1.6 eV off, no better than no change), and oxynitrides, the interface's own dipole and the other properties are unchecked.", "properties": {"barrier for holes": {"bar": "missed, with an error in a change of 0.63 eV, where 0.5 was allowed and predicting no change gives 1.03", "least_change_taken_as_resolved": "0.65 eV"}}, "failed": {"barrier for electrons": "an error in a change of 1.63 eV, against a bar of 0.50 and 1.60 for predicting no change"}}, "known_limit": "Against 12 measured cases on GaN and SiC, ten of this method's conduction edges were within about 0.8 eV, as often high as low. MgO's was about 3 eV too low, and that of an oxide of Al and Ti 1.5 eV too high. So a change in the barrier for electrons between insulators was no better than predicting none.", "caveats": ["By our own rule, a cell is partly crystallised if its cations' strongest Bragg peak is over half a perfect crystal's. Glassy ones have 0.15 to 0.4 of it, and some lie between.", "The hybrid's gaps of these glasses can miss those of real films by about 2 eV either way. Silica's is 9.9 eV against a measured 8.9 (Afanas'ev and Stesmans, 2000), and MgO's barriers on GaN are 2.3 eV for holes and 0.1 for electrons, against a measured 1.2 and 2.8 (Supardan and colleagues, 2019)."], "percent_of_stacks_with_a_gap": 100.0, "channel_gap_ev": 3.154, "values": {"electron_barrier_ev": 0.736, "hole_barrier_ev": 1.952, "insulator_gap_ev": 5.841, "density_g_cm3": 3.73, "optical_permittivity": 2.779}, "standard_errors_of_sampling": {"electron_barrier_ev": 0.161, "hole_barrier_ev": 0.236, "insulator_gap_ev": 0.213, "density_g_cm3": 0.055, "optical_permittivity": 0.042}, "partly_crystallised_but_counted_with_the_rest": {"stacks": "0 of 10", "cells_of_the_glass": "0 of 6"}, "definitions": "The barrier for holes is the channel's valence edge less the insulator's, and that for electrons is the insulator's conduction edge less the channel's. By our own rule, the glass's valence edge passes over one filled level for every 20 anions, which in oxides usually puts it 0.2 to 0.7 eV under the highest, and with nitrogen can put it further. Its conduction edge passes over up to as many empty levels that are spread over fewer than ten atoms.", "run_times": ["r²SCAN and HSE06 on the channel's crystal in our DFT code (4 atoms): 11 s on 16 vCPUs (Intel Xeon).", "melt, quench and vibrations of the glass with PET-MAD, 6 runs (116 atoms): 1,190 to 2,680 s each on 4 vCPUs (AMD EPYC, Intel Xeon).", "r²SCAN relaxation of the glass in our DFT code, 6 runs (116 atoms): 173 to 667 s each on 16 vCPUs (AMD EPYC).", "levels of the glass in our DFT code, once with HSE06 and twice with dielectric-dependent PBE0, 6 runs (116 atoms): 464 to 934 s each on 16 vCPUs (AMD EPYC).", "melt and quench of the insulator on the channel with PET-MAD, 10 runs (299 atoms): 878 to 6,453 s each on 16 vCPUs (AMD EPYC, Intel Xeon).", "r²SCAN relaxation of the stack in our DFT code, 10 runs (389 atoms): 375 to 1,985 s each on 16 vCPUs (AMD EPYC, Intel Xeon)."]}